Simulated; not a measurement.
{"formula": "AgCuCdGeSe4", "space_group": "I-4", "property": "Seebeck coefficient against doping and temperature", "of": {"carriers": "holes"}, "method": {"name": "Boltzmann equation at a constant relaxation time, on HSE06's bands with spin–orbit coupling, as our own script fitted them to its levels and r²SCAN's", "program": "The DFT code and BoltzTraP2 26.3.1", "known_error": "In our tests on five undoped semimetals at 300 K, it had the wrong sign in two, and missed the measured coefficients by 8 to 79 μV/K, while it gave another, Fe₂VAl, a false gap of about 1 eV. In later tests with the DFT code on ScAs and WSi₂, whose bands overlap by over 1 eV, it had the right signs, and missed their small coefficients by up to 7 μV/K. In our tests on 16 doped crystals with gaps under 1 eV in r²SCAN, it missed 66 measured coefficients by 20 μV/K in the median, and nine in ten by under 70."}, "notes": ["BoltzTraP2 interpolated the bands from 175 k-points that symmetry leaves distinct, and misses further points near the edges by about 3 meV.", "Each mass is that of one parabolic band with as many holes and the same conductivity or Seebeck coefficient. Those are of the holes alone, and count the undoped crystal's own among them.", "The values without an axis are for grains of all orientations side by side.", "While one sign of carrier conducts, the coefficient depends on how the relaxation time changes with energy, and not on its length. The second set of values has scattering in proportion to the density of states, which in doped crystals missed measurements by more, nearly always falling short, and sometimes had the wrong sign.", "Doping only moves the Fermi level in the static crystal's bands, which is crude at 10²¹ per cm³. Phonon drag and polarons are left out, and whether the crystal can be so doped or so heated isn't calculated.", "The remaining notes are on the crystal's structure and ground state.", "r²SCAN+rVV10 puts Cu's and Ag's filled d levels too high, so such a compound's gap is typically 0.6 to 1.1 eV too narrow, and can close."], "caution": "Some of these results are doubtful; see the notes after them.", "values": {"net_doping_per_cm3": [1e+18, 1e+19, 1e+20, 1e+21], "seebeck_coefficient_microvolt_per_K": {"300 K": [480, 291, 135, 55], "600 K": [611, 415, 234, 105], "900 K": [442, 490, 302, 145]}, "seebeck_coefficient_with_scattering_by_density_of_states_microvolt_per_K": {"300 K": [364, 187, 70, 22], "600 K": [485, 309, 141, 40], "900 K": [-438, 288, 198, 62]}, "seebeck_coefficient_by_axis_microvolt_per_K": {"a": {"300 K": [476, 288, 136, 56], "600 K": [611, 416, 234, 107], "900 K": [450, 492, 305, 149]}, "c": {"300 K": [490, 296, 132, 54], "600 K": [611, 415, 232, 100], "900 K": [424, 485, 297, 137]}}, "conductivity_over_relaxation_time_1e18_per_ohm_m_s": {"300 K": [0.041, 0.4, 3.7, 33], "600 K": [0.037, 0.36, 3.5, 32], "900 K": [0.043, 0.34, 3.3, 30]}, "conductivity_over_relaxation_time_by_axis_1e18_per_ohm_m_s": {"a": {"300 K": [0.042, 0.41, 3.7, 33], "600 K": [0.037, 0.37, 3.6, 33], "900 K": [0.044, 0.34, 3.4, 31]}, "c": {"300 K": [0.039, 0.39, 3.7, 32], "600 K": [0.036, 0.36, 3.5, 31], "900 K": [0.042, 0.33, 3.2, 28]}}, "undoped_seebeck_coefficient_microvolt_per_K": {"600 K": -472, "900 K": -303}, "undoped_seebeck_coefficient_with_scattering_by_density_of_states_microvolt_per_K": {"600 K": -635, "900 K": -413}, "undoped_seebeck_coefficient_by_axis_microvolt_per_K": {"a": {"600 K": -466, "900 K": -298}, "c": {"600 K": -484, "900 K": -314}}, "undoped_conductivity_over_relaxation_time_1e18_per_ohm_m_s": {"600 K": 0.0021, "900 K": 0.048}, "undoped_conductivity_over_relaxation_time_by_axis_1e18_per_ohm_m_s": {"a": {"600 K": 0.0021, "900 K": 0.047}, "c": {"600 K": 0.0022, "900 K": 0.049}}, "undoped_carriers_of_each_sign_per_cm3": {"600 K": 7700000000000000.0, "900 K": 2e+17}, "fermi_level_below_the_valence_band_top_eV": {"300 K": [-0.07, 0.0, 0.08, 0.28], "600 K": [-0.21, -0.09, 0.04, 0.26], "900 K": [-0.39, -0.21, -0.02, 0.23]}, "conductivity_mass_in_electron_masses": {"300 K": [0.68, 0.7, 0.76, 0.85], "600 K": [0.77, 0.77, 0.8, 0.87], "900 K": [0.83, 0.84, 0.85, 0.93]}, "seebeck_mass_in_electron_masses": {"300 K": [0.9, 0.94, 1.1, 1.9], "600 K": [1.3, 1.3, 1.4, 1.9], "900 K": [1.5, 1.5, 1.6, 1.9]}, "highest_power_factor_over_relaxation_time_1e10_W_per_m_K2_s": {"300 K": 10, "600 K": 35, "900 K": 64}, "doping_at_that_power_factor_per_cm3": {"300 K": 1e+21, "600 K": 1e+21, "900 K": 1e+21}, "seebeck_coefficient_at_that_power_factor_microvolt_per_K": {"300 K": 55, "600 K": 105, "900 K": 145}, "with_a_coefficient_of_at_least_100_microvolt_per_K": {"highest_power_factor_over_relaxation_time_1e10_W_per_m_K2_s": {"300 K": 7.6}, "doping_at_that_power_factor_per_cm3": {"300 K": 2e+20}, "seebeck_coefficient_at_that_power_factor_microvolt_per_K": {"300 K": 102}}, "gap_of_these_bands_eV": 0.76}, "structure": {"cell": {"a": 5.863, "c": 11.303}, "sites": [["Ag", "2a", 0, 0, 0], ["Cu", "2b", 0, 0, 0.5], ["Cd", "2c", 0, 0.5, 0.25], ["Ge", "2d", 0, 0.5, 0.75], ["Se", "8g", 0.2134, 0.2544, 0.6222]], "relaxed_in": "r²SCAN+rVV10", "starting_structure": "a calculated one from the Open Quantum Materials Database"}, "ground_state": {"method": "r²SCAN+rVV10", "program": "dft", "energy_above_hull_meV_per_atom": 13, "magnetic_order": "none"}, "notes_on_the_results": {"notes": ["The bands are r²SCAN's, corrected by a fit to HSE06's own levels at 35 k-points. Near the edges the fit misses a point that is left out of it by about 8 meV, on average.", "The bands have a gap of 0.76 eV, against a gap of 0.11 eV in r²SCAN with spin–orbit coupling. HSE06 was made self-consistent on a thin k-mesh, which can widen a narrow gap by about 0.05 eV.", "Within 0.3 eV of their top, the valence bands have maxima at Γ (one valley), at Γ (one valley, 0.04 eV lower) and at Γ (one valley, 0.27 eV lower).", "The undoped crystal's own electrons and holes change the coefficient by 10 μV/K or more up to 10¹⁸ per cm³ at 900 K, and the second set's often at heavier doping and lower temperature too. Those values hang on the gap, and on giving electrons and holes the same relaxation time.", "The undoped values hang on the gap, and the coefficient above all on the assumption that electrons and holes have the same relaxation time. At 600 K they hold only for a perfect crystal, since a real one's defects can outnumber so few carriers. At 300 K the gap is too wide for the sums to give them.", "The highest power factor is sought among the dopings of 10¹⁷ to 10²¹ per cm³ that give the coefficient the carriers' own sign, and leave the Fermi level within 0.5 eV of the gap. At 300, 600 and 900 K it is still rising at one of those limits. At 300 K its coefficient is under 100 μV/K in size, so the carriers' own conduction of heat would leave a poor thermoelectric."]}, "run_times": {"this_property": ["r²SCAN single point, 2 runs (8 atoms): 11 s (4×4×4 k-mesh) and 22 s (200 k-points) on 4 vCPUs (AMD EPYC).", "r²SCAN single point with band energies, 2 runs (8 atoms, 128 k-points): 16 s (bands at 3 k-points) and 35 s (bands at 97 k-points) on 4 vCPUs (AMD EPYC).", "r²SCAN+SOC single point with band energies, 7 runs (8 atoms, 5×5×5 k-mesh): from 19 s (bands at 5 k-points) to 43 s (bands at 92 k-points) on 16 vCPUs (AMD EPYC), summing to 3.1 min.", "Gaussian-process model of a hybrid's correction to the bands, 3 runs: 1 to 2 s each on 4 vCPUs (AMD EPYC), summing to 4 s.", "HSE06+SOC single point with band energies, 2 runs (8 atoms, 16 k-points, light settings): 2.6 min (bands at 12 k-points) and 3.8 min (bands at 18 k-points) on 16 vCPUs (AMD EPYC).", "BoltzTraP2, band interpolation and Boltzmann transport (8 atoms, 8 bands, 175 irreducible k-points): 10 s on 4 vCPUs (AMD EPYC).", "BoltzTraP2, band interpolation and search for valleys (8 atoms, 8 bands, 175 irreducible k-points): 11 s on 4 vCPUs (AMD EPYC).", "Together these used 2.7 vCPU-hours."]}}